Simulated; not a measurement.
{"formula": "LaY4Au5", "space_group": "P4/mmm", "property": "Bader charges", "method": {"name": "r²SCAN, with Bader's analysis of the density", "program": "our DFT code", "known_error": "In our tests on over 100 crystals, our DFT code's and VASP's mean charges of an element differed by 0.01 e in the median, and by about 0.3 e at most, in perchlorates, where our DFT code's match a calculation with all the electrons."}, "notes": ["Sites are numbered by element in the order of the structure's list, and are given only where an element's atoms differ by 0.05 e or more.", "A Bader charge is not an oxidation state: in a salt it's usually smaller, and in an alloy it also counts how the atoms share the space.", "Our own script averages the atoms' charges, and gives any maximum of the density on a bond between two like atoms of a non-metal or metalloid to those atoms.", "Electrons between the atoms, as in an electride, count as an atom's unless the density has a maximum there.", "The values leave out spin–orbit coupling."], "values": {"mean_charges_e": {"La": 1.41, "Y": 1.74, "Au": -1.68}, "charges_of_unlike_sites_e": {"Au1": -1.73, "Au2": -1.6, "Au3": -1.72}, "mean_basin_volumes_Å3": {"La": 23.0, "Y": 15.6, "Au": 30.4}}, "structure": {"cell": {"a": 3.614, "c": 18.171}, "sites": [["La", "1a", 0, 0, 0], ["Y", "2g", 0, 0, 0.2066], ["Y", "2g", 0, 0, 0.4023], ["Au", "1d", 0.5, 0.5, 0.5], ["Au", "2h", 0.5, 0.5, 0.1152], ["Au", "2h", 0.5, 0.5, 0.3039]], "relaxed_in": "r²SCAN", "starting_structure": "a calculated one from the Alexandria database"}, "ground_state": {"method": "r²SCAN", "program": "our DFT code", "energy_above_hull_meV_per_atom": 47, "magnetic_order": "none"}, "run_times": {"this_property": ["Our DFT code, r²SCAN single point with Bader charges (10 atoms, 392 k-points): 36 s on 4 vCPUs (AMD EPYC)."]}}